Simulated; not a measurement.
{"formula": "Y2RhIr3P4", "space_group": "P-4m2", "property": "Bader charges", "method": {"name": "r²SCAN, with Bader's analysis of the density", "program": "our DFT code", "known_error": "In our tests on over 100 crystals, our DFT code's and VASP's mean charges of an element differed by 0.01 e in the median, and by about 0.3 e at most, in perchlorates, where our DFT code's match a calculation with all the electrons."}, "notes": ["Sites are numbered by element in the order of the structure's list, and are given only where an element's atoms differ by 0.05 e or more.", "A Bader charge is not an oxidation state: in a salt it's usually smaller, and in an alloy it also counts how the atoms share the space.", "Our own script averages the atoms' charges, and gives any maximum of the density on a bond between two like atoms of a non-metal or metalloid to those atoms.", "Electrons between the atoms, as in an electride, count as an atom's unless the density has a maximum there.", "The values leave out spin–orbit coupling."], "values": {"mean_charges_e": {"Y": 1.8, "Rh": -0.3, "Ir": -0.76, "P": -0.25}, "charges_of_unlike_sites_e": {"Ir1": -0.63, "Ir2": -0.82, "P1": -0.14, "P2": -0.14, "P3": -0.37}, "mean_basin_volumes_Å3": {"Y": 14.2, "Rh": 16.9, "Ir": 19.1, "P": 14.5}}, "structure": {"cell": {"a": 4.119, "c": 9.465}, "sites": [["Y", "2g", 0, 0.5, 0.2579], ["Rh", "1a", 0, 0, 0], ["Ir", "1b", 0.5, 0.5, 0], ["Ir", "2g", 0, 0.5, 0.614], ["P", "1c", 0.5, 0.5, 0.5], ["P", "1d", 0, 0, 0.5], ["P", "2g", 0, 0.5, 0.8602]], "relaxed_in": "r²SCAN", "starting_structure": "a calculated one from the Alexandria database"}, "ground_state": {"method": "r²SCAN", "program": "our DFT code", "energy_above_hull_meV_per_atom": 44, "magnetic_order": "none"}, "run_times": {"this_property": ["Our DFT code, r²SCAN single point with Bader charges (10 atoms, 576 k-points): 29 s on 4 vCPUs (AMD EPYC)."]}}